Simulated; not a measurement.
{"series": "The resistivity of foreign atoms on the Zr site of Al3Zr", "what_changes": "the foreign element", "about": "These values are gathered from the members' own records, and the series may have further members that aren't given here. A pair of members is compared in the methods that have both. The methods disagree on it if two put it in opposite orders, each by more than any stated margin, and it's otherwise too close to tell if one is within that margin. Signs are counted likewise. A percentage is null where the mean size is within the margin. Agreement between methods doesn't show that they're right.", "quantities": [{"quantity": "the added resistivity in the dilute limit, in µΩ·cm per at.%, as a mean over directions", "methods_and_checks": ["The cold residual resistivity of a lone relaxed defect, by plane-wave PAW DFT, with no spin–orbit coupling. This method passed its lab check on elemental metals. The main method differed from the measured residual resistivities of 67 solutes and vacancies, in 12 elemental metals, by 30% on average, where our limit for passing is 35%. The 6 vacancies were off by a factor of 1.6 on average (5 too high), and the 12 solutes in cobalt by a factor of 1.6 on average (11 too low). The worst was a magnetic solute, too low by a factor of 4.9 in r²SCAN, but within a quarter in three other functionals. The main method differed from 6 less certain values, among them Ru's only two, by a factor of 2.3 on average. We found no measurement for Rh, Ir or a compound."], "members": [{"member": "H bound to a vacancy on the Zr site", "r²SCAN": 39.5, "PBEsol": 39.5, "RPBE": 39.5, "LAK": 38.3}, {"member": "C bound to a vacancy on the Zr site", "note": "Another form lies within 0.04 eV, and may be the real one.", "r²SCAN": 39.2, "PBEsol": 38.6, "RPBE": 38.7, "LAK": 38.5}, {"member": "N bound to a vacancy on the Zr site", "note": "Another form lies within 0.04 eV, and may be the real one.", "r²SCAN": 46.5, "PBEsol": 44.8, "RPBE": 45.3, "LAK": 46.7}, {"member": "O bound to a vacancy on the Zr site", "r²SCAN": 63.4, "PBEsol": 63.5, "RPBE": 64.1, "LAK": 62.4}, {"member": "F bound to a vacancy on the Zr site", "r²SCAN": 61.5, "PBEsol": 61.8, "RPBE": 62.1, "LAK": 60.3}, {"member": "Mg", "r²SCAN": 32.3, "PBEsol": 32.7, "RPBE": 32.2, "LAK": 31.3}, {"member": "Si", "note": "In r²SCAN it lies 0.2 eV above two separate defects, Si on the Al site 4e and Al on the Zr site, so it's probably only metastable against parting into those.", "r²SCAN": 24.2, "PBEsol": 23.9, "RPBE": 23.9, "LAK": 23.5}, {"member": "Cl bound to a vacancy on the Zr site", "r²SCAN": 55.2, "PBEsol": 54.1, "RPBE": 55.5, "LAK": 54.8}, {"member": "Ti", "r²SCAN": 0.287, "PBEsol": 0.254, "RPBE": 0.286, "LAK": 0.292}, {"member": "Co", "note": "Its final runs have a smearing of 0.03 eV, in place of our usual 0.1, unless this note says otherwise. It has a moment only in r²SCAN, and r²SCAN tends to overstate metals' moments.", "r²SCAN": 52.7, "PBEsol": 61.6, "RPBE": 62.4}, {"member": "Ni bound to a vacancy on the Zr site", "r²SCAN": 48.2, "PBEsol": 48.3, "RPBE": 48.6, "LAK": 47.2}, {"member": "Ru", "r²SCAN": 62.3, "PBEsol": 61.8, "RPBE": 62.7, "LAK": 61.5}, {"member": "W", "r²SCAN": 15.7, "PBEsol": 15.1, "RPBE": 15.4, "LAK": 15.6}], "agreement": {"margin": 0.1, "PBEsol against r²SCAN": {"on_each_member's_sign": {"agree": 13, "disagree": 0}, "on_each_pair's_order": {"agree": 76, "disagree": 1, "too_close_to_tell": 1}, "mean_difference": 0.382, "mean_absolute_difference_as_percent_of_the_mean_size": 2.7, "mean_absolute_difference_in_changes_between_members_as_percent_of_their_mean_size": 9.0}, "RPBE against r²SCAN": {"on_each_member's_sign": {"agree": 13, "disagree": 0}, "on_each_pair's_order": {"agree": 76, "disagree": 2}, "mean_difference": 0.746, "mean_absolute_difference_as_percent_of_the_mean_size": 2.7, "mean_absolute_difference_in_changes_between_members_as_percent_of_their_mean_size": 9.1}, "LAK against r²SCAN": {"on_each_member's_sign": {"agree": 12, "disagree": 0}, "on_each_pair's_order": {"agree": 65, "disagree": 1}, "mean_difference": -0.658, "mean_absolute_difference_as_percent_of_the_mean_size": 1.7, "mean_absolute_difference_in_changes_between_members_as_percent_of_their_mean_size": 2.4}}}]}